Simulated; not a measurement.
{"formula": "Li2S", "space_group": "Pnma", "property": "electric field gradients and quadrupole couplings", "method": {"name": "r²SCAN", "program": "dft", "known_error": "In our tests on 74 crystals, 83 quadrupole couplings of various elements lay typically 10% from the measured ones, and within 25% four times in five, though small ones can be far off."}, "notes": ["The gradients are for atoms at rest. Vzz is the tensor's principal value of largest size. A coupling is the size of eQVzz/h, for the isotope's tabulated quadrupole moment Q (Stone, IAEA, INDC(NDS)-0833, 2021). A site's number counts its element's sites in the structure's order.", "The remaining notes are on the crystal's structure and ground state.", "A real form can lie above another if it is made at high pressure or temperature. DFT can also misrank two forms, as r²SCAN puts rutile above anatase, and hcp Co above bcc.", "The gap in r²SCAN is typically 20 to 30% too narrow, by our tests."], "structure": {"cell": {"a": 6.292, "b": 3.802, "c": 7.223}, "sites": [["Li", "4c", 0.0205, 0.25, 0.1647], ["Li", "4c", 0.1409, 0.25, 0.5724], ["S", "4c", 0.255, 0.25, 0.8907]], "relaxed_in": "r²SCAN", "starting_structure": "a calculated one from the Materials Project"}, "values": {"sites": {"Li1": {"Vzz_1e21_V_per_m2": 0.054, "asymmetry": 0.48, "Vzz_axis": "at 50° to its shortest bond (to S)", "isotope": "7Li", "quadrupole_coupling_size_MHz": 0.053, "highest_NQR_line_MHz": 0.027}, "Li2": {"Vzz_1e21_V_per_m2": -0.05, "asymmetry": 0.28, "Vzz_axis": "at 53° to its shortest bond (to S)", "isotope": "7Li", "quadrupole_coupling_size_MHz": 0.049, "highest_NQR_line_MHz": 0.025}, "S": {"Vzz_1e21_V_per_m2": 0.43, "asymmetry": 0.47, "isotope": "33S", "quadrupole_coupling_size_MHz": 0.726, "highest_NQR_line_MHz": 0.376}}}, "ground_state": {"method": "r²SCAN", "program": "dft", "energy_above_hull_meV_per_atom": 60, "magnetic_order": "none"}, "notes_on_the_results": {"notes": ["The remaining notes are on the crystal's structure and ground state.", "The crystal lies 60 meV per atom above another structure of this formula, a measured one (COD 1539542) in space group Fm-3m."]}, "run_times": {"this_property": ["r²SCAN single point with electric field gradients (12 atoms, 224 k-points): 6 s on 4 vCPUs (AMD EPYC)."]}}